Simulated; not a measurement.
{"formula": "HfFeAl", "space_group": "Amm2", "property": "orbital make-up of the electronic states", "method": {"name": "r²SCAN, with Löwdin's projections of the states", "program": "our DFT code", "known_error": "In our tests on 61 crystals, our DFT code and VASP agreed within 0.05 eV on a centre and 1 point on a share nine times in ten, but another choice of orbitals often changes a share by 10 to 60% of itself, and typically moves a centre by 0.1 eV, or by 0.3 for an early metal's d and 0.7 for a metal's p."}, "notes": ["Our DFT code projects the states on free atoms' orbitals, made orthogonal by Löwdin's method, and our own script averages over energy, so counts and shares are approximate.", "A shell's centre is the mean energy of the middle 80% of its filled states, over all its element's atoms, and its marks are the means around their 10% and 90% points. Its count includes its share of the bonds, so a formally empty shell has one too.", "Energies are from the Fermi level, and states are counted down to −12 eV, or −17 for Hf 5d and Al 3p. A shell may have gaps between its marks, so its centre is a mean and needn't be a level. Weight in a distant band can pull a mark far out, and the centre too.", "Densities of states are of both spins, and are converged to about 5%, except beside narrow peaks and in dips. Those at the Fermi level are averaged over about 0.1 eV, so beside a steep edge they take in its tail.", "The rest of the states lies in shells that aren't named, such as most elements' outer s, or in no orbital, as between the atoms. Most metals' empty p shells aren't projected on, so their neighbours' counts and shares take in part of that weight.", "These states are calculated without spin–orbit coupling, which would split Hf 5d.", "The remaining notes are on the crystal's structure and ground state.", "r²SCAN puts the magnetic metals Cr, Fe and Co too low in energy beside many of their compounds, so one that has been made can seem unstable, most of all where that element is among its competing phases.", "r²SCAN can give a metal moments that are too large, or that the real one lacks, and can choose the wrong order."], "caution": "The crystal's structure or ground state is in some doubt; see the notes after the results.", "values": {"filled_shells": {"Hf 5d": {"electrons_per_atom": 3.1, "centre_eV": -2.09, "lower_mark_eV": -5.0, "upper_mark_eV": -0.4}, "Fe 3d": {"electrons_per_atom": 6.8, "centre_eV": -2.42, "lower_mark_eV": -4.0, "upper_mark_eV": -0.8}, "Al 3p": {"electrons_per_atom": 2.5, "centre_eV": -3.31, "lower_mark_eV": -6.9, "upper_mark_eV": -0.8}}, "states_at_the_fermi_level_per_eV_per_atom": 0.56, "mean_states_per_eV_per_atom_in_ranges_from_the_fermi_level": {"−1.5 to 0 eV": 0.89, "−0.3 to 0 eV": 0.57, "0 to 0.3 eV": 0.63, "0 to 1.5 eV": 0.73}, "shares_at_the_fermi_level_percent": {"Hf 5d": 42, "Fe 3d": 37, "Al 3p": 11, "the rest": 10}, "states_at_the_fermi_level_per_eV_per_atom_of_its_element": {"Hf 5d": 0.71, "Fe 3d": 0.63, "Al 3p": 0.18}}, "structure": {"cell": {"a": 8.354, "b": 5.115, "c": 8.792}, "sites": [["Hf", "4c", 0.1792, 0, 0], ["Hf", "4c", 0.3051, 0, 0.3346], ["Fe", "2a", 0, 0, 0.4987], ["Fe", "2b", 0.5, 0, 0.8356], ["Fe", "4d", 0, 0.2392, 0.2571], ["Al", "4c", 0.2406, 0, 0.6745], ["Al", "4e", 0.5, 0.2447, 0.08]], "relaxed_in": "r²SCAN", "starting_structure": "a calculated one from the Materials Project"}, "ground_state": {"method": "r²SCAN", "program": "our DFT code", "energy_above_hull_meV_per_atom": 9, "magnetic_order": "antiferromagnetic", "kind_of_order_is_decided_in_this_method": false}, "notes_on_the_results": {"notes": ["Within 1.5 eV of the Fermi level the density of states, per eV and atom and averaged over about 0.1 eV, is highest (1.40) at −1.20 eV. Within 1.5 eV of the Fermi level it is lowest (0.54) at +0.45 eV.", "The remaining notes are on the crystal's structure and ground state.", "Learned potentials relaxed some other structures of this formula and put them higher, and DFT didn't calculate them, so one may still be lower.", "The magnetic order is undecided, since the lowest states are too close to rank with confidence.", "In its magnetic order, a distortion shifts atoms by up to 0.01 Å, which is averaged out in the structure that is given."]}, "run_times": {"this_property": ["Our DFT code, r²SCAN single point with density of states (24 atoms, 192 k-points, 900-point k-mesh for the density of states, spin-polarised): 14 min on 16 vCPUs (AMD EPYC)."]}}